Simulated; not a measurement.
{"formula": "SrZrO3", "space_group": "Imma", "property": "lattice thermal conductivity", "of": {"temperature_K": 300}, "method": {"name": "harmonic phonons by finite displacements in r²SCAN", "program": "Our DFT code for the forces and phonopy 4.13 for the interpolation, with our own scripts for the force constants and sums", "known_error": "In our tests of r²SCAN, 11 of 136 crystals with a measured structure had an imaginary mode, and in 7 crystals whose lowest mode was at 20i to 73i cm⁻¹, VASP's lay within 9 cm⁻¹ of it."}, "notes": ["Wavevectors q are in the reciprocal axes of the conventional cell. After ≡ comes the shortest equivalent one.", "The remaining notes are on the crystal's structure and ground state.", "The gap in r²SCAN is typically 20 to 30% too narrow, by our tests."], "caution": "Some of these results are doubtful; see the notes after them.", "structure": {"cell": {"a": 5.825, "b": 8.181, "c": 5.843}, "sites": [["Sr", "4e", 0, 0.25, 0.4895], ["Zr", "4a", 0, 0, 0], ["O", "4e", 0, 0.25, 0.9179], ["O", "8g", 0.25, 0.0451, 0.25]], "relaxed_in": "r²SCAN", "starting_structure": "a calculated one from the Materials Project"}, "values": {"conductivity_W_per_m_K": null}, "ground_state": {"method": "r²SCAN", "program": "our DFT code", "energy_above_hull_meV_per_atom": 0, "magnetic_order": "none"}, "notes_on_the_results": {"notes": ["No conductivity was calculated, since the Boltzmann equation needs every phonon to be real.", "There are imaginary modes at 1 of the 5 wavevectors that were calculated. The lowest calculated mode is 69i cm⁻¹ at the zone-boundary point q = (0, 0, 1) ≡ (0, 1, 0). It has 56% of its kinetic energy on O and 44% on Sr. O moves furthest. So the crystal would distort at 0 K, unless zero-point motion prevents it. Heat can make such a structure stable, which harmonic phonons can't show."]}, "run_times": {"this_property": ["Our DFT code, r²SCAN single point, 46 runs: from 7 s (10 atoms, 4×4×4 k-mesh) to 22 s (20 atoms, 32 k-points) on 4 vCPUs (AMD EPYC), summing to 14 min.", "Our DFT code, r²SCAN DFPT permittivity and Born charges with their ground state (10 atoms, 4×4×4 k-mesh, further k-points of its own for the field's response): 10 s on 16 vCPUs (AMD EPYC).", "phonopy, phonon spectrum and thermal properties from given force constants (10 atoms): 6 s on 4 vCPUs (AMD EPYC).", "phonopy, phonon density of states from given force constants (10 atoms): 4 s on 4 vCPUs (AMD EPYC).", "Together these used 58 vCPU-minutes."]}}